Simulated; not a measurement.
{"formula": "C13H10ClN3O3", "space_group": "P-1", "property": "orbital make-up of the electronic states", "method": {"name": "r²SCAN+rVV10, with Löwdin's projections of the states", "program": "our DFT code", "known_error": "In our tests on 61 crystals, our DFT code and VASP agreed within 0.05 eV on a centre and 1 point on a share nine times in ten, but another choice of orbitals often changes a share by 10 to 60% of itself, and typically moves a centre by 0.1 eV, or by 0.3 for an early metal's d and 0.7 for a metal's p."}, "notes": ["Our DFT code projects the states on free atoms' orbitals, made orthogonal by Löwdin's method, and our own script averages over energy, so counts and shares are approximate.", "A shell's centre is the mean energy of the middle 80% of its filled states, over all its element's atoms, and its marks are the means around their 10% and 90% points. Its count includes its share of the bonds, so a formally empty shell has one too.", "What a shell has below the lowest energy that is counted, as in the 2s bands of N, O and F, is left out, so its count can be short.", "Energies are from the valence-band top, and states are counted down to −12 eV. A shell may have gaps between its marks, so its centre is a mean and needn't be a level. Weight in a distant band can pull a mark far out, and the centre too.", "The shares of the highest filled and the lowest empty state are means over any states that are degenerate with them. Those within 0.3 eV can differ, since a flatter band nearby can outweigh that state.", "The rest of the states lies in shells that aren't named, such as most elements' outer s, or in no orbital, as between the atoms.", "The remaining notes are on the crystal's structure and ground state.", "In a crystal of molecules, the gap in r²SCAN+rVV10 was typically 35 to 45% narrower than by G₀W₀ in our tests."], "structure": {"cell": {"a": 5.876, "b": 7.039, "c": 15.655, "alpha": 79.07, "beta": 81.44, "gamma": 64.86}, "sites": [["C", "2i", 0.009, 0.2793, 0.4549], ["C", "2i", 0.0097, 0.2138, 0.8808], ["C", "2i", 0.0437, 0.7888, 0.4514], ["C", "2i", 0.0924, 0.0653, 0.6935], ["C", "2i", 0.1181, 0.4813, 0.8129], ["C", "2i", 0.1487, 0.1158, 0.6056], ["C", "2i", 0.1567, 0.8919, 0.2746], ["C", "2i", 0.2207, 0.9527, 0.1809], ["C", "2i", 0.244, 0.3076, 0.9544], ["C", "2i", 0.2465, 0.4605, 0.8842], ["C", "2i", 0.2916, 0.7527, 0.4201], ["C", "2i", 0.3138, 0.3239, 0.3471], ["C", "2i", 0.3473, 0.8052, 0.332], ["H", "2i", 0.126, 1.0032, 0.0562], ["H", "2i", 0.1116, 0.5976, 0.7555], ["H", "2i", 0.1766, 0.4815, 0.3249], ["H", "2i", 0.2414, -0.0074, 0.7379], ["H", "2i", 0.3416, 0.0812, 0.5802], ["H", "2i", 0.3188, 0.2133, 0.3058], ["H", "2i", 0.3387, 0.2816, 0.0127], ["H", "2i", 0.4395, 0.6803, 0.4648], ["H", "2i", 0.499, 0.3231, 0.3472], ["H", "2i", 0.4598, 0.2264, 0.693], ["O", "2i", 0.1467, 0.6487, 0.5989], ["O", "2i", 0.2483, 0.2566, 0.4366], ["O", "2i", 0.3607, 0.0458, 0.1597], ["N", "2i", -0.0012, 0.3591, 0.8116], ["N", "2i", 0.1132, 0.9165, 0.1168], ["N", "2i", 0.1257, 0.1839, 0.9529], ["Cl", "2i", 0.401, 0.6212, 0.8835]], "relaxed_in": "r²SCAN+rVV10", "starting_structure": "a measured one from the Crystallography Open Database"}, "values": {"filled_shells": {"C 2p": {"electrons_per_atom": 2.6, "centre_eV": -5.02, "lower_mark_eV": -9.4, "upper_mark_eV": -1.1}, "H 1s": {"electrons_per_atom": 0.7, "centre_eV": -5.56, "lower_mark_eV": -9.5, "upper_mark_eV": -2.5}, "O 2p": {"electrons_per_atom": 4.5, "centre_eV": -3.39, "lower_mark_eV": -7.0, "upper_mark_eV": -0.8}, "N 2p": {"electrons_per_atom": 3.5, "centre_eV": -4.34, "lower_mark_eV": -9.7, "upper_mark_eV": -0.5}, "Cl 3p": {"electrons_per_atom": 5.0, "centre_eV": -3.27, "lower_mark_eV": -6.6, "upper_mark_eV": -1.2}}, "shares_within_0.3_eV_of_the_valence_band_top_percent": {"C 2p": 38, "N 2p": 37, "Cl 3p": 14, "O 2p": 7, "H 1s": 1, "the rest": 3}, "shares_within_0.3_eV_of_the_conduction_band_bottom_percent": {"C 2p": 70, "O 2p": 17, "N 2p": 8, "H 1s": 1, "the rest": 4}, "shares_of_the_highest_filled_state_percent": {"C 2p": 36, "N 2p": 35, "Cl 3p": 21, "O 2p": 6, "the rest": 1}, "shares_of_the_lowest_empty_state_percent": {"C 2p": 71, "O 2p": 19, "N 2p": 4, "H 1s": 1, "Cl 3p": 1, "the rest": 4}}, "ground_state": {"method": "r²SCAN+rVV10", "program": "our DFT code", "energy_above_hull_meV_per_atom": 272, "magnetic_order": "none"}, "notes_on_the_results": {"notes": ["The remaining notes are on the crystal's structure and ground state.", "Its volume ends 8% smaller than in the measured structure from which it began. The calculation leaves out thermal and zero-point expansion."]}, "run_times": {"this_property": ["Our DFT code, r²SCAN+rVV10 single point with density of states (60 atoms, 60 k-points, 396-point k-mesh for the density of states): 2.2 min on 16 vCPUs (AMD EPYC)."]}}